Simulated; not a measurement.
{"formula": "HfIrGa", "space_group": "P-62m", "property": "magnetic ordering temperature, exchange couplings and magnons", "method": {"name": "r²SCAN linear response, with a classical Monte Carlo", "program": "The DFT code and UppASD 6.0.2"}, "notes": ["The spins are turned slightly, with all the electrons free to relax, and the energy is mapped on E = −Σ J e·e over pairs of unit vectors, so a positive J favours parallel spins.", "The Curie–Weiss temperature is much rougher than an ordering temperature, and can have the wrong sign where couplings compete.", "A coupling's neighbours are the number of such pairs that an atom of its first site has, on average.", "An element's sites are numbered as they come in the structure.", "The values leave out spin–orbit coupling."], "caution": "Some of these results are doubtful; see the notes after them.", "structure": {"cell": {"a": 7.363, "c": 3.191}, "sites": [["Hf", "3f", 0.3854, 0, 0], ["Ir", "1a", 0, 0, 0], ["Ir", "2d", "1/3", "2/3", 0.5], ["Ga", "3g", 0.7209, 0, 0.5]], "relaxed_in": "r²SCAN", "starting_structure": "a calculated one, made by putting other elements into a structure from the Materials Project or the Crystallography Open Database and relaxing it with the learned potential PET-OMat"}, "values": {"curie_temperature_K": 37, "mean_field_temperature_K": 78, "curie_weiss_temperature_K": 78, "model_keeps_the_order": true, "magnon_bandwidth_meV": 299, "mean_spins_with_what_they_induce_μB": {"Ir1": 0.22}, "chief_couplings": [{"pair": "Ir1–Ir1", "distance_Å": 3.19, "neighbours": 2, "J_meV": 7.73}, {"pair": "Ir1–Ir1", "distance_Å": 6.38, "neighbours": 2, "J_meV": 1.46}, {"pair": "Ir1–Ir1", "distance_Å": 12.08, "neighbours": 12, "J_meV": 0.07}]}, "ground_state": {"method": "r²SCAN", "program": "dft", "energy_above_hull_meV_per_atom": 0, "magnetic_order": "ferromagnetic", "kind_of_order_is_decided_in_this_method": false}, "notes_on_the_results": {"notes": ["No d or f shell in it has a moment of over 0.25 μB, so the model takes the atoms with the largest moments for its spins. Such moments needn't act as rigid spins, so its temperatures may be far off.", "In this calculation it is a metal.", "All of one atom's couplings add up to: Ir1 +20.2 meV. The model fades them out between 12 and 24 Å, and each sum is of the faded ones, though the chief couplings are given whole.", "In the model this order is stable against every small turn, so no spiral, canting or other order lies lower.", "Moments this small change their size as they turn, which the model leaves out, so the temperatures may be wrong by a factor of two or more.", "The magnons are from linear spin-wave theory without anisotropy, and the stiffness D of ħω = Dq² is 475 meV Å², the geometric mean of three principal values that run from 230 to 2000. That is an exchange stiffness A of 0.28 pJ/m. But the long waves depend too much on distant couplings for that to be given as a value. The higher magnons would be broadened by the electrons' spin flips. The model holds these small moments at a fixed size, so its magnons may be far off.", "The response is on a k-mesh of 784 points, with a smearing of 0.1 eV.", "A metal's distant couplings converge slowly. In our test on 142 metals of up to 16 atoms, by the force theorem, a k-mesh 1.5 times as fine, with the couplings faded out by 36 Å, changed the mean-field temperature by a median 1%. It changed those stiffnesses and magnon speeds that we would give as values by a median 3%, and one in ten by over 14%, and it reversed the order's stability against small turns in 9 of the metals.", "The remaining notes are on the crystal's structure and ground state.", "The magnetic order is undecided, since the lowest states are too close to rank with confidence. DFT often gives a metal weak moments that the real one lacks, so this one's may not be real.", "Spin–orbit coupling takes the ground state's density of states at the Fermi level from 0.31 to 0.24 per eV per atom.", "Spin–orbit coupling takes the ground state's largest spin moment from 0.20 to 0.12 μB."]}, "run_times": {"this_property": ["r²SCAN single point (9 atoms, 144 k-points, spin-polarised, light settings): 13 s on 4 vCPUs (AMD EPYC).", "r²SCAN single point with exchange couplings (9 atoms, 784 k-points, spin-polarised): 14 min on 8 vCPUs (Intel Xeon).", "UppASD, classical Heisenberg Monte Carlo temperature scan with the model's ground state and spin waves (1 spin and 193 couplings per cell, supercells of some thousands of spins): 2.7 min on 2 vCPUs (AMD EPYC).", "Together these used 1.9 vCPU-hours."]}}